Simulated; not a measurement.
{"formula": "MgCdTe2", "space_group": "R3m", "property": "electronic permittivity and Born charges", "method": {"name": "HSE06 perturbation theory, with the ions held, on the structure from r²SCAN+rVV10", "program": "dft", "known_error": "In our tests of HSE06 on 19 crystals without moments, the electronic permittivity was typically 2% from the measured one, and at worst 35% too low."}, "notes": ["The indices and the reflectance, at normal incidence, hold well below the gap and above the vibrations, and the polarisability is by Clausius and Mossotti's relation. A single permittivity is a mean over directions, and the single index and the reflectance follow from the mean electronic permittivity. The principal indices are listed lowest first, and the birefringence is their spread.", "Tensors have x along a and y in the plane of a and b, and a Born tensor is that of the atom at its site's listed position, with a row for each direction of the field. An element's sites are numbered in the structure's order.", "The structure's stability wasn't tested in HSE06.", "The values leave out spin–orbit coupling.", "The remaining notes are on the crystal's structure and ground state.", "The gap in r²SCAN+rVV10 is typically 20 to 30% too narrow, by our tests.", "With spin–orbit coupling a gap in r²SCAN+rVV10 is usually too narrow, so it needn't be nearer the real one than the gap without."], "values": {"electronic_permittivity": 5.91, "refractive_index": 2.43, "principal_refractive_indices": [2.421, 2.437, 2.437], "birefringence": 0.016, "reflectance_below_the_gap": 0.174, "electronic_polarisability_Å3_per_formula_unit": 20.1, "electronic_permittivity_tensor": [[5.94, 0, 0], [0, 5.94, 0], [0, 0, 5.86]], "born_charges_e": [{"site": "Mg", "mean": 1.95, "tensor": [[1.89, 0, 0], [0, 1.89, 0], [0, 0, 2.07]]}, {"site": "Cd", "mean": 2.14, "tensor": [[2.2, 0, 0], [0, 2.2, 0], [0, 0, 2.03]]}, {"site": "Te1", "mean": -1.97, "tensor": [[-1.93, 0, 0], [0, -1.93, 0], [0, 0, -2.06]]}, {"site": "Te2", "mean": -2.12, "tensor": [[-2.17, 0, 0], [0, -2.17, 0], [0, 0, -2.03]]}]}, "structure": {"cell": {"a": 4.585, "c": 22.402}, "sites": [["Mg", "3a", 0, 0, 0], ["Cd", "3a", 0, 0, 0.4986], ["Te", "3a", 0, 0, 0.3725], ["Te", "3a", 0, 0, 0.8756]], "relaxed_in": "r²SCAN+rVV10", "starting_structure": "a calculated one from the Alexandria database"}, "ground_state": {"method": "r²SCAN+rVV10", "program": "dft", "energy_above_hull_meV_per_atom": 2, "magnetic_order": "none"}, "notes_on_the_results": {"notes": ["The field's k-mesh was a little too coarse. So the response is corrected by two thirds of the change that r²SCAN shows from that mesh to a converged one, since HSE06's electronic permittivity changed by about that share in our tests. Uncorrected, its mean is 5.83."]}, "run_times": {"this_property": ["HSE06 single point (4 atoms, 32 k-points): 17 s on 16 vCPUs (AMD EPYC).", "HSE06 DFPT permittivity and Born charges with their ground state, 2 runs (4 atoms): 59 s (32 k-points) and 5.4 min (108 k-points) on 16 vCPUs (AMD EPYC).", "r²SCAN DFPT permittivity and Born charges with their ground state, 2 runs (4 atoms, 108 k-points): 94 s and 6.3 min (600-point k-mesh for the field's response in a reduced basis) on 4 vCPUs (AMD EPYC).", "Together these used 2.3 vCPU-hours."]}}